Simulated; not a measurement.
{"material": "amorphous SiO₂/largely crystalline HfO₂ with an oxide layer of 50% Lu and 50% Ti", "family": "dipole layers between amorphous silica and largely crystalline hafnia", "design": {"dopant": "Lu", "codopant": "Ti", "share": 50}, "added_cations_1e14_per_cm2": {"Lu": 3.63, "Ti": 3.63}, "method": "Learned potentials made this structure. NEP89 quenched the two films, and PET-MAD relaxed them, and then, with every mass set to 25 u, melted the middle of the stack at 5000 K, held it at 3200 K for 4.5 ps, cooled it to 1400 K in 9 ps and then to 100 K, and relaxed it. r²SCAN at 500 eV (PAW, Γ point, dipole correction) then relaxed it for up to 12 steps, towards 0.12 eV/Å. Atoms tagged 0 stayed where the potentials put them, and those tagged 2 moved as one body. The undoped stacks' and crystalline oxides' values were calculated beforehand in the DFT code, with the same PAW files. A threshold shift is the vacuum step of a blank, which is the same stack with a layer of HfO₂, less this stack's.", "check_against_measurements": "This method missed its check: for six elements, differences between mean shifts were 0.32 V off, where 0.25 was allowed and predicting no change gives 0.44. That supports a large change's direction, and not its size. The other quantities are unchecked. No measured shift was compared for Lu. Measured with Ti alone, in other stacks: about +0.25 V for 1 nm of its oxide (Maeng et al., Applied Physics Letters 96, 082905, 2010).", "limits": "There is no silicon channel, gate metal or fixed charge, and the layer was put at the interface by hand. The potentials have no explicit long-range electrostatics. PET-MAD's energies favour large dipoles more than r²SCAN's do, so it probably exaggerates differences between layers. The slab's free faces can set its gap. The melt's height is fixed by an assumed volume for each oxide, which the added thickness mostly repeats.", "note": "This is one small glass. Its step scatters from glass to glass by 0.6 to 1.2 V, depending on the layer, so only the mean of many is a prediction. A state's shares are as the DFT code divides it among the atoms, and another division would give other shares.", "zero_of_the_shifts": "The blank only adds HfO₂ to HfO₂, which should shift nothing, yet its vacuum step lies 0.26 ± 0.05 V from that of the stack with no layer, for an unknown cause. So the zero of these shifts is unsure by about that much, and those from the blank were mostly more negative than the measured ones. This layer's mean shift is negative from the blank and positive from the stack with no layer, so the calculation doesn't show which way it moves a threshold.", "threshold_shift_of_all_cells_V": {"mean": -0.128, "standard_error": 0.069, "cells": 127, "mean_from_the_stack_with_no_layer": 0.135}, "r2SCAN": {"vacuum_step_hafnia_less_silica_eV": -1.355, "slab_gap_eV": 3.679, "highest_filled_state_shares": {"O": 0.92, "Si": 0.02, "Hf": 0.01, "Ti": 0.0, "Lu": 0.04}, "lowest_empty_state_shares": {"O": 0.23, "Si": 0.0, "Hf": 0.04, "Ti": 0.72, "Lu": 0.01}, "threshold_shift_V": -0.014, "largest_force_left_eV_per_angstrom": 0.105, "dopants": {"Lu": {"effective_coordination_number": 5.36, "oxygen_bond_angstrom": 2.202, "share_of_its_oxygens_on_Si": 0.35, "share_of_its_oxygens_on_Hf": 0.55}, "Ti": {"effective_coordination_number": 4.51, "oxygen_bond_angstrom": 1.863, "share_of_its_oxygens_on_Si": 0.25, "share_of_its_oxygens_on_Hf": 0.56}}, "Si_O_Si_bridges": 43, "oxygens_on_one_Si": 10, "O_O_bonds": 0}, "structure_from_the_learned_potentials": {"cell_angstrom": [10.5, 10.5, 29.0], "elements": "O O Si O O O O Si Si O O Si O O O Si O O Si Si Si O O Si O O O Si O O Si Si O O O O O Si Si O O O Si Si O O Si O O Si O O O O O O O O O Si O Si Si O O O O Si Si O O Si Hf O O O Hf Hf O O O Hf O Hf O Hf Hf O O Hf Hf O O O O Hf O O O O Hf Hf O Hf Hf O O O O O O O O O Hf Hf Hf Hf O O O O O Hf O O Hf O O O O Hf O O O Hf Hf O O O Hf O O O O O Ti O O Ti O Lu Ti O Lu Lu O O O O Ti O O O Lu O", "tags": "1000101110101100011011011111001100111011010100010001010111100101000010001122121211112122222221222112121221121122111212221221111111121222112212211111111111111111111111", "positions_angstrom": [[5.38, 3.649, 14.779], [0.514, 7.755, 8.034], [7.578, 5.099, 6.072], [5.448, 2.96, 7.426], [9.973, 9.82, 10.645], [6.96, 9.418, 5.855], [9.973, 7.647, 11.878], [6.732, 2.981, 14.311], [2.815, 0.393, 9.597], [1.35, 4.02, 5.488], [10.302, 8.755, 18.87], [0.034, 3.964, 6.472], [1.392, 1.061, 10.053], [5.383, 9.944, 12.945], [3.249, 5.728, 5.718], [6.077, 6.374, 8.326], [7.47, 6.648, 5.498], [9.677, 6.249, 9.623], [10.215, 0.812, 10.134], [3.808, 7.034, 6.482], [5.67, 4.706, 10.579], [10.009, 1.959, 11.276], [5.039, 7.69, 5.653], [6.787, 2.135, 11.312], [0.277, 5.263, 11.699], [7.755, 1.0, 10.605], [5.505, 1.478, 10.544], [8.2, 5.612, 13.703], [6.71, 7.757, 7.759], [0.316, 5.029, 7.664], [6.45, 0.315, 9.801], [4.784, 9.368, 11.582], [4.504, 6.445, 7.856], [2.979, 3.756, 7.559], [6.722, 2.041, 12.941], [3.515, 10.181, 10.884], [7.937, 4.062, 14.162], [4.164, 3.02, 8.383], [9.585, 6.25, 11.242], [0.437, 9.713, 13.09], [4.05, 3.232, 5.235], [1.818, 5.906, 9.669], [5.555, 2.891, 5.82], [9.755, 9.217, 12.136], [9.461, 0.794, 8.666], [3.743, 1.508, 8.792], [9.966, 0.881, 7.137], [5.92, 9.396, 10.353], [0.534, 10.145, 6.824], [2.902, 4.169, 5.968], [2.411, 9.718, 8.563], [6.189, 6.076, 9.888], [6.595, 4.036, 5.308], [6.894, 3.679, 10.888], [0.008, 2.388, 6.86], [5.477, 6.232, 16.649], [7.094, 6.592, 14.354], [5.043, 5.18, 11.98], [4.363, 7.795, 11.844], [0.559, 6.25, 8.675], [9.084, 4.483, 5.906], [4.124, 6.377, 12.574], [1.488, 8.949, 7.478], [4.576, 3.982, 9.635], [8.576, 0.774, 6.326], [6.12, 1.372, 5.645], [6.996, 5.216, 7.608], [7.029, 0.372, 6.581], [1.775, 5.113, 11.106], [2.605, 8.134, 6.592], [6.599, 0.377, 8.205], [6.583, 7.89, 6.135], [0.522, 10.282, 14.952], [0.743, 0.588, 19.274], [6.474, 5.592, 23.757], [1.555, 0.344, 21.951], [4.418, 3.667, 19.551], [2.666, 9.091, 22.232], [9.54, 6.113, 14.493], [9.332, 3.842, 21.752], [4.071, 8.525, 15.693], [9.005, 2.523, 16.355], [1.432, 9.222, 16.564], [4.187, 4.516, 16.131], [4.032, 2.094, 23.721], [1.684, 9.355, 18.558], [0.08, 0.341, 23.338], [4.085, 0.345, 21.757], [9.28, 2.094, 23.712], [2.669, 2.094, 22.241], [7.916, 5.591, 22.229], [9.279, 5.597, 23.708], [6.476, 9.087, 23.757], [5.486, 1.981, 19.634], [1.223, 2.092, 23.765], [5.331, 0.338, 23.342], [4.082, 3.841, 21.757], [9.314, 9.513, 15.41], [1.594, 1.39, 16.389], [6.801, 3.839, 21.95], [4.138, 7.368, 19.664], [5.329, 7.339, 23.335], [2.652, 7.509, 18.205], [5.33, 3.84, 23.342], [7.918, 2.091, 22.234], [5.306, 8.949, 19.381], [2.889, 5.51, 20.075], [1.552, 3.842, 21.951], [6.699, 8.796, 15.514], [2.863, 9.083, 20.206], [9.33, 7.341, 21.746], [6.802, 0.34, 21.947], [0.551, 3.388, 18.829], [3.202, 0.306, 18.241], [9.324, 3.948, 19.606], [0.077, 3.842, 23.34], [9.249, 0.317, 19.502], [2.666, 5.594, 22.235], [1.222, 5.594, 23.759], [9.334, 0.346, 21.75], [8.295, 4.005, 17.826], [4.08, 7.339, 21.751], [6.475, 2.088, 23.761], [4.518, 0.259, 19.732], [3.081, 3.679, 17.87], [2.961, 2.197, 20.093], [1.899, 1.975, 18.299], [2.443, 5.835, 16.331], [5.36, 5.705, 19.519], [1.501, 7.568, 14.6], [0.576, 3.562, 13.4], [0.077, 7.341, 23.332], [8.124, 9.179, 20.111], [1.549, 7.342, 21.94], [4.032, 9.09, 23.707], [7.916, 9.09, 22.227], [6.792, 5.401, 18.131], [8.492, 2.116, 20.126], [6.8, 7.341, 21.94], [1.224, 9.088, 23.757], [9.036, 7.377, 19.54], [9.281, 9.092, 23.702], [4.03, 5.594, 23.712], [8.082, 7.008, 17.753], [0.136, 3.814, 16.013], [9.989, 1.525, 14.931], [1.282, 2.623, 15.009], [7.282, 1.879, 15.376], [10.367, 5.861, 19.352], [5.475, 7.471, 15.262], [2.575, 5.894, 12.316], [1.131, 5.474, 14.386], [2.49, 7.74, 16.03], [8.284, 5.724, 12.076], [7.107, 10.359, 14.108], [1.643, 5.35, 18.365], [1.752, 1.38, 13.578], [2.7, 3.776, 14.956], [8.312, 9.513, 12.739], [7.935, 5.532, 20.03], [1.086, 2.384, 12.171], [2.143, 3.553, 11.121], [4.314, 6.367, 14.175], [5.492, 3.912, 17.672], [8.548, 7.681, 15.734], [9.069, 1.116, 17.688]]}, "structure_after_r2SCAN": {"cell_angstrom": [10.5, 10.5, 29.0], "elements": "O O Si O O O O Si Si O O Si O O O Si O O Si Si Si O O Si O O O Si O O Si Si O O O O O Si Si O O O Si Si O O Si O O Si O O O O O O O O O Si O Si Si O O O O Si Si O O Si Hf O O O Hf Hf O O O Hf O Hf O Hf Hf O O Hf Hf O O O O Hf O O O O Hf Hf O Hf Hf O O O O O O O O O Hf Hf Hf Hf O O O O O Hf O O Hf O O O O Hf O O O Hf Hf O O O Hf O O O O O Ti O O Ti O Lu Ti O Lu Lu O O O O Ti O O O Lu O", "tags": "1000101110101100011011011111001100111011010100010001010111100101000010001122121211112122222221222112121221121122111212221221111111121222112212211111111111111111111111", "positions_angstrom": [[5.385, 3.772, 14.656], [0.514, 7.755, 8.034], [7.578, 5.099, 6.072], [5.448, 2.96, 7.426], [9.943, 9.801, 10.586], [6.96, 9.418, 5.855], [10.073, 7.648, 11.861], [6.734, 3.08, 14.25], [2.831, 0.382, 9.6], [1.35, 4.02, 5.488], [10.358, 8.997, 18.664], [0.034, 3.964, 6.472], [1.401, 1.036, 10.069], [5.442, 9.961, 12.916], [3.249, 5.728, 5.718], [6.077, 6.374, 8.326], [7.47, 6.648, 5.498], [9.67, 6.263, 9.598], [10.221, 0.802, 10.122], [3.808, 7.034, 6.482], [5.699, 4.707, 10.548], [10.007, 1.965, 11.242], [5.039, 7.69, 5.653], [6.811, 2.163, 11.253], [0.31, 5.284, 11.632], [7.767, 0.988, 10.607], [5.521, 1.489, 10.52], [8.201, 5.717, 13.661], [6.71, 7.757, 7.759], [0.316, 5.029, 7.664], [6.464, 0.307, 9.798], [4.821, 9.366, 11.574], [4.504, 6.445, 7.856], [2.979, 3.756, 7.559], [6.758, 2.136, 12.884], [3.541, 10.169, 10.881], [7.956, 4.171, 14.176], [4.164, 3.02, 8.383], [9.614, 6.277, 11.211], [0.418, 9.845, 12.984], [4.05, 3.232, 5.235], [1.846, 5.93, 9.629], [5.555, 2.891, 5.82], [9.764, 9.209, 12.083], [9.461, 0.794, 8.666], [3.743, 1.508, 8.792], [9.966, 0.881, 7.137], [5.936, 9.387, 10.333], [0.534, 10.145, 6.824], [2.902, 4.169, 5.968], [2.411, 9.718, 8.563], [6.197, 6.095, 9.887], [6.595, 4.036, 5.308], [6.946, 3.693, 10.791], [0.008, 2.388, 6.86], [5.455, 6.523, 16.549], [7.091, 6.716, 14.266], [5.095, 5.158, 11.969], [4.419, 7.787, 11.843], [0.559, 6.25, 8.675], [9.084, 4.483, 5.906], [4.167, 6.358, 12.541], [1.488, 8.949, 7.478], [4.583, 3.99, 9.627], [8.576, 0.774, 6.326], [6.12, 1.372, 5.645], [6.996, 5.216, 7.608], [7.029, 0.372, 6.581], [1.807, 5.119, 11.05], [2.605, 8.134, 6.592], [6.599, 0.377, 8.205], [6.583, 7.89, 6.135], [0.523, 10.503, 14.814], [0.788, 0.83, 19.104], [6.513, 5.872, 23.562], [1.594, 0.624, 21.756], [4.461, 3.934, 19.367], [2.705, 9.371, 22.038], [9.54, 6.235, 14.422], [9.371, 4.123, 21.558], [4.065, 8.716, 15.398], [9.034, 2.784, 16.175], [1.445, 9.404, 16.351], [4.221, 4.768, 15.939], [4.071, 2.374, 23.527], [1.732, 9.608, 18.345], [0.118, 0.621, 23.144], [4.124, 0.625, 21.562], [9.319, 2.374, 23.518], [2.708, 2.374, 22.047], [7.955, 5.872, 22.034], [9.318, 5.877, 23.514], [6.514, 9.367, 23.563], [5.515, 2.248, 19.441], [1.262, 2.372, 23.57], [5.37, 0.619, 23.147], [4.121, 4.121, 21.563], [9.285, 9.765, 15.276], [1.558, 1.563, 16.277], [6.84, 4.12, 21.756], [4.178, 7.64, 19.473], [5.368, 7.619, 23.141], [2.717, 7.77, 17.997], [5.369, 4.12, 23.148], [7.957, 2.371, 22.04], [5.338, 9.223, 19.197], [2.924, 5.798, 19.897], [1.591, 4.122, 21.757], [6.731, 8.97, 15.438], [2.892, 9.352, 20.006], [9.368, 7.621, 21.551], [6.841, 0.621, 21.753], [0.584, 3.655, 18.685], [3.229, 0.57, 18.039], [9.343, 4.217, 19.411], [0.116, 4.122, 23.146], [9.299, 0.591, 19.325], [2.705, 5.874, 22.041], [1.261, 5.875, 23.564], [9.373, 0.626, 21.556], [8.332, 4.278, 17.626], [4.119, 7.62, 21.557], [6.514, 2.368, 23.567], [4.541, 0.53, 19.53], [3.12, 3.931, 17.705], [2.998, 2.453, 19.912], [1.921, 2.242, 18.149], [2.423, 6.042, 16.164], [5.393, 5.969, 19.357], [1.504, 7.692, 14.395], [0.614, 3.63, 13.278], [0.116, 7.622, 23.138], [8.172, 9.456, 19.918], [1.588, 7.622, 21.746], [4.071, 9.37, 23.513], [7.955, 9.371, 22.033], [6.822, 5.668, 17.966], [8.522, 2.387, 19.94], [6.839, 7.621, 21.745], [1.263, 9.369, 23.563], [9.077, 7.655, 19.351], [9.32, 9.373, 23.508], [4.069, 5.875, 23.518], [8.106, 7.268, 17.578], [0.21, 4.021, 15.857], [9.996, 1.744, 14.767], [1.35, 2.781, 14.886], [7.285, 1.995, 15.317], [10.386, 6.125, 19.155], [5.506, 7.687, 15.119], [2.622, 5.891, 12.252], [1.129, 5.59, 14.272], [2.496, 7.93, 15.806], [8.305, 5.763, 12.038], [7.204, 10.498, 14.025], [1.676, 5.602, 18.207], [1.809, 1.454, 13.517], [2.742, 3.946, 14.817], [8.308, 9.41, 12.7], [7.96, 5.803, 19.842], [1.108, 2.406, 12.089], [2.164, 3.56, 11.024], [4.336, 6.371, 14.15], [5.535, 4.183, 17.49], [8.588, 7.893, 15.58], [9.128, 1.407, 17.526]]}, "run_times": ["melt and quench of 2 cells with the learned potential PET-MAD, 64 runs (166 atoms): 2,174 to 5,168 s each on 4 vCPUs (AMD EPYC, Intel Xeon).", "r²SCAN relaxation, 128 runs (166 atoms): 127 to 1,199 s each on 16 vCPUs (AMD EPYC, Intel Xeon).", "HSE06 single point, 3 runs (166 atoms): 508 to 997 s each on 16 vCPUs (AMD EPYC, Intel Xeon)."]}